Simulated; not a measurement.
{"formula": "KCa2IO6", "space_group": "Pmn2_1", "property": "relaxed structure and formation energy", "method": {"name": "r²SCAN", "program": "dft", "known_error": "On oxides and halides in our tests, it missed measured formation enthalpies by 0.07 eV per atom and volumes by 1% on average. Its competing phases and elements may have used any of our builds. Put on one zero, their energies agreed within 0.13 meV per atom in nine of ten, but about one magnetic run in fifty ended in another state."}, "notes": ["A learned potential took the relaxation's first steps, and DFT finished it. No distortion of lower symmetry was looked for, except any that an order of spins or orbitals brings, so the crystal may be unstable against one.", "The values with spin–orbit coupling rest on a further run, with no atom moved. All the others leave it out.", "The hull is built from a list of measured and predicted phases of these elements, in the same method. Most of those were relaxed by a learned potential and then loosely by DFT, which in a few left the potential's cell as it was.", "A label such as O1 counts that element's sites, in the structure's order.", "The formation energy is relative to bcc K, fcc Ca, solid I₂ and O₂ molecules.", "The gap in r²SCAN is typically 20 to 30% too narrow, by our tests."], "values": {"formation_energy_eV_per_atom": -1.948, "energy_above_hull_meV_per_atom": 0, "cohesive_energy_eV_per_atom": 4.28, "band_gap_eV": 3.57, "gap_is_direct": true, "least_direct_gap_eV": 3.57, "density_g_per_cm3": 3.89, "volume_Å3_per_atom": 14.59, "magnetic_order": "none", "formation_energy_with_spin_orbit_eV_per_atom": -1.939, "band_gap_with_spin_orbit_eV": 3.57, "least_direct_gap_with_spin_orbit_eV": 3.57, "dimensions_of_bonding": 3, "is_polar": true, "nearest_neighbours_Å": {"I–O": 1.86, "Ca–O": 2.32, "K–O": 2.43}, "neighbours": {"K": "10 O (2 at 2.43 and 8 at 3.02 to 3.24 Å, the nearest two 174° apart)", "Ca": "6 O at 2.32 to 2.42 Å", "I": "6 O (2 at 1.86 and 4 at 1.90 Å) [IO₆ octahedron]", "O1 and O2": "1 I at 1.86 Å, 2 Ca at 2.39 to 2.41 Å and 1 K at 2.43 Å", "O3 and O4": "1 I at 1.90 Å, 2 Ca at 2.32 to 2.42 Å and 2 K at 3.02 to 3.24 Å"}, "shortest_distances_of_other_pairs_Å": {"K–Ca": 3.52, "Ca–Ca": 3.68}, "lowest_mixture_of_other_formulas": [{"formula": "Ca5I2O12", "space_group": "P2_1/c", "share_of_atoms": 0.76, "formation_energy_eV_per_atom": -2.1, "structure_is_by_analogy": true}, {"formula": "K5IO6", "space_group": "C2/m", "share_of_atoms": 0.24, "formation_energy_eV_per_atom": -1.368, "structure_is_by_analogy": true}], "energy_above_that_mixture_meV_per_atom": -24}, "structure": {"cell": {"a": 8.502, "b": 5.636, "c": 6.089}, "sites": [["K", "2a", 0, 0.2343, 0], ["Ca", "4b", 0.2166, 0.2545, 0.4929], ["I", "2a", 0, 0.7541, 0.4903], ["O", "2a", 0, 0.0404, 0.6435], ["O", "2a", 0, 0.4692, 0.3347], ["O", "4b", 0.1571, 0.6221, 0.6745], ["O", "4b", 0.1573, 0.8859, 0.306]], "relaxed_in": "r²SCAN", "before_relaxation": {"source": "a guess, made by putting other elements into another crystal's structure, and relaxing or resizing it with learned potentials", "space_group": "Pmn2_1", "cell": {"a": 8.529, "b": 5.632, "c": 6.096}, "sites": [["K", "2a", 0, 0.2449, 0], ["Ca", "4b", 0.2164, 0.251, 0.4978], ["I", "2a", 0, 0.7507, 0.4972], ["O", "2a", 0, 0.0385, 0.6523], ["O", "2a", 0, 0.4631, 0.3414], ["O", "4b", 0.158, 0.6173, 0.6823], ["O", "4b", 0.1581, 0.884, 0.3122]]}}, "notes_on_the_results": {"notes": ["Through its 6 O, Ca shares edges with 1 Ca and 2 I, and corners with 4 Ca (Ca–O–Ca 123 to 126°) and 2 I. Through its 6 O, I shares edges with 4 Ca, and corners with 4 Ca. That count leaves out K.", "Learned potentials relaxed some other structures of this formula and put them higher, and DFT didn't calculate them, so one may still be lower. The nearest is in space group R3, and is estimated to lie about 45 meV per atom higher.", "The relaxed crystal is itself among the listed phases, one built by analogy with a form of NaCa₂IO₆.", "No moments survive from a start with parallel spins.", "The band gap is direct, at Γ."]}, "run_times": {"relaxation_and_ground_state": ["The learned potential PET-MAD, first guess at the structure, which DFT may not use (20 atoms): 9 s on 4 vCPUs (Intel Xeon).", "r²SCAN single point, 3 runs (20 atoms): from 21 s (24 k-points) to 83 s (36 k-points, spin-polarised) on 4 vCPUs (Intel Xeon), summing to 2.8 min.", "r²SCAN relaxation (20 atoms, 36 k-points, 9 steps): 23 s on 16 vCPUs (Intel Xeon).", "r²SCAN single point with band energies (20 atoms, 36 k-points, bands at 72 k-points): 20 s on 16 vCPUs (Intel Xeon).", "r²SCAN single point with band energies (20 atoms, 36 k-points, bands at 4 k-points): 27 s on 4 vCPUs (Intel Xeon).", "r²SCAN+SOC single point with band energies (20 atoms, 24 k-points, bands at 12 k-points): 25 s on 16 vCPUs (Intel Xeon).", "Together these used 32 vCPU-minutes."]}}